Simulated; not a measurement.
{"formula": "MgAg9Al2", "space_group": "P4/mmm", "property": "orbital make-up of the electronic states", "method": {"name": "r²SCAN, with Löwdin's projections of the states", "program": "our DFT code", "known_error": "In our tests on 61 crystals, our DFT code and VASP agreed within 0.05 eV on a centre and 1 point on a share nine times in ten, but another choice of orbitals often changes a share by 10 to 60% of itself, and typically moves a centre by 0.1 eV, or by 0.3 for an early metal's d and 0.7 for a metal's p."}, "notes": ["Our DFT code projects the states on free atoms' orbitals, made orthogonal by Löwdin's method, and our own script averages over energy, so counts and shares are approximate.", "A shell's centre is the mean energy of the middle 80% of its filled states, over all its element's atoms, and its marks are the means around their 10% and 90% points. Its count includes its share of the bonds, so a formally empty shell has one too.", "Energies are from the Fermi level, and states are counted down to −12 eV, or −17 for Al 3p. A shell may have gaps between its marks, so its centre is a mean and needn't be a level. Weight in a distant band can pull a mark far out, and the centre too.", "Densities of states are of both spins, and are converged to about 5%, except beside narrow peaks and in dips. Those at the Fermi level are averaged over about 0.1 eV, so beside a steep edge they take in its tail."], "caution": "Some of these results are doubtful; see the notes after them.", "structure": {"cell": {"a": 4.092, "c": 12.14}, "sites": [["Mg", "1a", 0, 0, 0], ["Ag", "1c", 0.5, 0.5, 0], ["Ag", "2e", 0, 0.5, 0.5], ["Ag", "2h", 0.5, 0.5, 0.3358], ["Ag", "4i", 0, 0.5, 0.1716], ["Al", "2g", 0, 0, 0.3356]], "relaxed_in": "r²SCAN", "starting_structure": "a calculated one from the Alexandria database"}, "values": {"filled_shells": {"Ag 4d": {"electrons_per_atom": 9.8, "centre_eV": -5.22, "lower_mark_eV": -6.5, "upper_mark_eV": -3.9}, "Al 3p": {"electrons_per_atom": 2.6, "centre_eV": -3.45, "lower_mark_eV": -6.7, "upper_mark_eV": -0.5}}, "states_at_the_fermi_level_per_eV_per_atom": 0.27, "mean_states_per_eV_per_atom_in_ranges_from_the_fermi_level": {"−1.5 to 0 eV": 0.3, "−0.3 to 0 eV": 0.26, "0 to 0.3 eV": 0.27, "0 to 1.5 eV": 0.26}, "shares_at_the_fermi_level_percent": {"Al 3p": 37, "Ag 4d": 12, "the rest": 51}, "states_at_the_fermi_level_per_eV_per_atom_of_its_element": {"Ag 4d": 0.043, "Al 3p": 0.59}}, "ground_state": {"method": "r²SCAN", "program": "our DFT code", "energy_above_hull_meV_per_atom": 33, "magnetic_order": "none"}, "notes_on_the_results": {"notes": ["Within 1.5 eV of the Fermi level the density of states, per eV and atom and averaged over about 0.1 eV, is highest (0.34) at −0.70 eV. Within 1.5 eV of the Fermi level it is lowest (0.23) at +0.95 eV.", "The rest of the states lies in shells that aren't named, such as most elements' outer s, or in no orbital, as between the atoms. At the Fermi level it is so large that the named shells are a poor description. Most metals' empty p shells aren't projected on, so their neighbours' counts and shares take in part of that weight."]}, "run_times": {"this_property": ["Our DFT code, r²SCAN single point with density of states (12 atoms, 243 k-points, 1,536-point k-mesh for the density of states): 34 s on 16 vCPUs (Intel Xeon)."]}}